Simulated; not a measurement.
{"formula": "Li2PbSiSe3S", "space_group": "Cm", "property": "electric field gradients and quadrupole couplings", "method": {"name": "r²SCAN", "program": "dft", "known_error": "In our tests on 74 crystals, 83 quadrupole couplings of various elements lay typically 10% from the measured ones, and within 25% four times in five, though small ones can be far off."}, "notes": ["The gradients are for atoms at rest. Vzz is the tensor's principal value of largest size. A coupling is the size of eQVzz/h, for the isotope's tabulated quadrupole moment Q (Stone, IAEA, INDC(NDS)-0833, 2021). A site's number counts its element's sites in the structure's order.", "Spin–orbit coupling is left out, which can move the gradients at and beside Pb. In our tests it moved some heavy elements' by next to nothing, and Bi's in Bi₂Se₃ by over half.", "We haven't compared a gradient at Pb with measurement, so the known error doesn't cover it.", "The remaining notes are on the crystal's structure and ground state.", "The gap in r²SCAN is typically 20 to 30% too narrow, by our tests.", "With spin–orbit coupling a gap in r²SCAN is usually too narrow, so it needn't be nearer the real one than the gap without."], "structure": {"cell": {"a": 8.153, "b": 9.541, "c": 6.202, "beta": 130.46}, "sites": [["Li", "4b", 0, 0.2422, 0], ["Pb", "2a", 0.4722, 0, 0.4612], ["Si", "2a", 0.9968, 0, 0.5253], ["Se", "2a", 0.6393, 0, 0.1348], ["Se", "4b", 0.1472, 0.1954, 0.507], ["S", "2a", 0.0401, 0, 0.9034]], "relaxed_in": "r²SCAN", "starting_structure": "a calculated one from the Open Quantum Materials Database"}, "values": {"sites": {"Li": {"Vzz_1e21_V_per_m2": 0.16, "asymmetry": 0.15, "Vzz_axis": "along a", "isotope": "7Li", "quadrupole_coupling_size_MHz": 0.154, "highest_NQR_line_MHz": 0.078}, "Pb": {"Vzz_1e21_V_per_m2": 6.59, "asymmetry": 0.79}, "Si": {"Vzz_1e21_V_per_m2": -0.35, "asymmetry": 0.08}, "Se1": {"Vzz_1e21_V_per_m2": 23.7, "asymmetry": 0.79}, "Se2": {"Vzz_1e21_V_per_m2": 24.3, "asymmetry": 0.61}, "S": {"Vzz_1e21_V_per_m2": 10.3, "asymmetry": 0.57, "isotope": "33S", "quadrupole_coupling_size_MHz": 17.2, "highest_NQR_line_MHz": 9.06}}}, "ground_state": {"method": "r²SCAN", "program": "dft", "energy_above_hull_meV_per_atom": 14, "magnetic_order": "none"}, "notes_on_the_results": {"notes": ["Among the atoms of Li, Vzz lies along 2 different directions."]}, "run_times": {"this_property": ["r²SCAN single point with electric field gradients (8 atoms, 192 k-points): 20 s on 4 vCPUs (Intel Xeon)."]}}